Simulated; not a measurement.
{"material": "amorphous Si₆₉Al₂₀Zn₁₁ oxide", "family": "silicate glasses and oxynitrides", "design": {"base": "Si", "second": "Zn", "second_percent": 11, "third": "Al", "third_percent": 20, "fourth": null, "fourth_percent": 0, "nitrogen": 0}, "nominal_atomic_percent": {"Al": 7.17, "O": 64.16, "Si": 24.73, "Zn": 3.94}, "method": "One cell of this glass, which learned potentials quenched from the melt and DFT then relaxed. One cell's values scatter about the glass's. Springs kept the hot anions from pairing. So fast a quench leaves more disorder than a real glass has, and the composition may really crystallise or unmix. VASP then calculated the cells in r²SCAN+rVV10 at one k-point, without spin. A cell counts as relaxed if no force is over 0.15 eV/Å. A learned potential proposes how the ions follow a strain or a field, and directions in which it slides are pinned. That can leave one cell's modulus a fifth too high. The moduli are Voigt's averages, an upper bound. Neighbours are counted within 1.32 times the cation's usual distance to its three nearest anions, and their means are over the cations. The mean bond length averages each kind of bond's median. The formation energy is from the elements' crystals and molecules, whose runs had their own cutoff and k-meshes, with no correction. The electrons' responses are plain r²SCAN's. The spectrum is of independent electrons on a finer mesh, with the empty bands raised by HSE06's shift. Tauc's line is fitted where α is 30,000 to 200,000 per cm, and no gap is given where it ends well below the cells' lowest transitions. The index is at 633 nm, from ε∞ in a finite field, with that spectrum's dispersion.", "check_against_measurements": {"summary": "Against measurements on dense films and bulk glasses of oxides and oxynitrides, this method's mean error, and its root-mean-square error in a change, were: density 1% low and 5% (45 cases); Young's modulus 18% low and 21% (29 cases); index 1% high and 3% (34 cases); dielectric constant κ 3% low and 37% (76 cases); Tauc gap 13% low and 23% (31 cases, and 1 with no value). Over amorphous materials of all sorts, they were 1% high and 2% for 50 bond lengths, and 1% high and 13% for 53 coordination numbers. No formation energy or thermal conductivity was compared.", "properties": {"density": {"bar": "met", "least_change_taken_as_resolved": "12%"}, "Young's modulus": {"bar": "missed, with an error in a change of 21% (23% among films), against a bar of 11% and 64% for predicting no change", "least_change_taken_as_resolved": "26%"}, "refractive index": {"bar": "missed, with an error in a change of 4.1% among films, against a bar of 3.5% and 19% for predicting no change", "least_change_taken_as_resolved": "7%"}, "dielectric constant κ": {"bar": "missed, with an error in a change of 37% (45% among films), against a bar of 15% and 90% for predicting no change", "least_change_taken_as_resolved": "45%"}, "Tauc gap": {"bar": "missed, with an error in a change of 23%, against a bar of 9% and 39% for predicting no change", "least_change_taken_as_resolved": "26%"}, "mean bond length": {"bar": "missed, with an error in a change of 2.7% among films, against a bar of 2% and 22% for predicting no change", "least_change_taken_as_resolved": "4%"}, "mean coordination number": {"bar": "missed, with an error in a change of 13% (15% among films), against a bar of 10% and 69% for predicting no change", "least_change_taken_as_resolved": "17%"}}}, "atoms_in_the_cell": {"Al": 8, "O": 66, "Si": 25, "Zn": 4}, "density_g_per_cm3": 2.769, "youngs_modulus_gpa": 84.472, "mean_coordination": 4.054, "mean_bond_length_angstrom": 1.704, "formation_energy_ev_per_atom": -2.869, "static_dielectric_constant": 5.238, "refractive_index": 1.568, "tauc_gap_ev": 5.389, "bulk_modulus_gpa": 53.605, "shear_modulus_gpa": 34.134, "electronic_dielectric_constant": 2.426, "hse06_gap_between_levels_at_gamma_ev": 5.269, "failures": [], "structure_from_the_learned_potential": {"cubic_cell_side_angstrom": 11.067, "positions_angstrom": {"Al": [[10.844, 7.757, 9.072], [0.474, 2.303, 10.998], [1.246, 3.554, 5.163], [4.739, 5.352, 1.56], [9.815, 2.28, 8.413], [6.365, 0.865, 6.133], [9.915, 0.657, 2.144], [8.182, 9.475, 8.103]], "O": [[2.87, 0.999, 8.192], [9.509, 10.012, 1.381], [8.349, 1.859, 9.216], [6.322, 10.523, 5.012], [8.669, 0.585, 3.31], [1.676, 3.132, 0.869], [7.452, 8.612, 0.772], [7.203, 11.015, 7.631], [10.102, 6.401, 10.121], [6.149, 4.458, 8.703], [2.119, 2.246, 5.886], [1.289, 10.132, 8.249], [1.02, 6.398, 0.818], [10.006, 4.766, 1.265], [10.093, 1.913, 0.934], [7.369, 0.231, 0.826], [4.508, 8.464, 3.693], [2.862, 10.722, 1.836], [7.154, 3.497, 10.918], [5.082, 10.184, 0.719], [5.683, 4.177, 6.056], [6.98, 6.304, 6.706], [10.092, 5.917, 5.901], [5.706, 4.068, 2.086], [9.541, 3.81, 7.432], [6.282, 2.127, 7.599], [5.772, 6.901, 1.868], [5.911, 0.729, 9.789], [2.806, 6.635, 9.969], [4.832, 6.76, 8.229], [5.834, 6.051, 4.276], [8.446, 10.053, 9.841], [5.086, 1.757, 0.911], [9.797, 7.389, 1.541], [7.11, 8.151, 8.568], [6.182, 1.764, 3.235], [0.422, 6.519, 7.954], [3.59, 2.662, 2.789], [3.949, 3.152, 7.561], [10.356, 8.806, 3.772], [0.878, 8.384, 10.22], [8.499, 3.093, 2.941], [0.461, 0.469, 2.753], [3.033, 8.324, 0.808], [4.459, 0.864, 6.044], [1.514, 5.073, 5.997], [10.493, 3.467, 5.028], [8.074, 4.622, 5.14], [7.571, 1.865, 5.343], [5.212, 7.793, 10.553], [7.223, 6.13, 10.77], [3.119, 5.108, 1.972], [0.799, 9.135, 1.78], [10.051, 9.087, 8.164], [5.721, 8.461, 6.295], [1.278, 3.736, 3.38], [7.14, 8.247, 3.986], [8.295, 9.121, 6.306], [10.859, 3.163, 9.574], [11.059, 10.134, 5.941], [4.893, 5.276, 10.717], [0.95, 7.691, 5.594], [10.346, 0.768, 7.753], [1.812, 9.719, 4.118], [3.104, 10.326, 10.174], [1.089, 0.874, 10.241]], "Si": [[6.16, 7.443, 7.507], [6.66, 5.315, 5.475], [8.185, 9.988, 0.316], [5.149, 2.579, 2.314], [5.843, 0.495, 0.315], [3.503, 9.87, 0.595], [0.549, 6.3, 6.316], [9.486, 4.404, 5.901], [2.062, 0.095, 9.254], [7.037, 1.149, 8.73], [1.898, 7.49, 11.059], [4.376, 6.649, 9.766], [5.763, 7.506, 3.527], [2.41, 3.656, 2.189], [6.497, 7.423, 0.385], [3.312, 1.789, 6.86], [6.484, 4.732, 10.27], [7.767, 1.847, 3.744], [10.348, 8.754, 2.154], [10.476, 6.175, 0.667], [5.49, 3.565, 7.523], [1.515, 10.356, 2.623], [7.019, 9.1, 5.392], [10.942, 10.381, 7.525], [0.488, 9.061, 4.878]], "Zn": [[8.609, 3.247, 0.956], [10.356, 3.756, 2.987], [10.672, 4.914, 8.88], [4.415, 10.054, 4.773]]}}, "structure_relaxed_by_dft": {"cubic_cell_side_angstrom": 11.026, "positions_angstrom": {"Al": [[10.8, 7.728, 9.048], [0.478, 2.285, 10.956], [1.23, 3.521, 5.145], [4.73, 5.342, 1.555], [9.776, 2.278, 8.377], [6.348, 0.861, 6.115], [9.885, 0.663, 2.146], [8.157, 9.439, 8.064]], "O": [[2.875, 0.997, 8.196], [9.49, 9.985, 1.376], [8.32, 1.852, 9.189], [6.318, 10.507, 4.973], [8.643, 0.565, 3.316], [1.672, 3.126, 0.859], [7.439, 8.589, 0.761], [7.173, 10.969, 7.598], [10.042, 6.386, 10.085], [6.122, 4.465, 8.649], [2.091, 2.208, 5.874], [1.306, 10.082, 8.213], [1.001, 6.356, 0.823], [9.941, 4.736, 1.256], [10.057, 1.902, 0.926], [7.36, 0.251, 0.83], [4.489, 8.477, 3.666], [2.87, 10.687, 1.831], [7.107, 3.467, 10.862], [5.092, 10.123, 0.744], [5.654, 4.148, 6.006], [6.948, 6.276, 6.668], [10.06, 5.897, 5.858], [5.695, 4.055, 2.082], [9.481, 3.808, 7.407], [6.247, 2.118, 7.579], [5.743, 6.89, 1.846], [5.881, 0.707, 9.759], [2.779, 6.614, 9.928], [4.796, 6.747, 8.176], [5.787, 6.043, 4.242], [8.428, 10.034, 9.793], [5.054, 1.744, 0.919], [9.75, 7.365, 1.542], [7.085, 8.117, 8.532], [6.153, 1.75, 3.247], [0.41, 6.495, 7.929], [3.572, 2.662, 2.802], [3.92, 3.15, 7.53], [10.326, 8.766, 3.772], [0.862, 8.361, 10.205], [8.469, 3.066, 2.924], [0.469, 0.481, 2.752], [3.032, 8.265, 0.838], [4.441, 0.847, 6.031], [1.511, 5.03, 5.985], [10.443, 3.432, 5.015], [8.038, 4.616, 5.084], [7.56, 1.874, 5.347], [5.187, 7.778, 10.495], [7.198, 6.109, 10.724], [3.109, 5.106, 1.963], [0.807, 9.101, 1.778], [10.017, 9.052, 8.134], [5.705, 8.449, 6.253], [1.267, 3.734, 3.369], [7.123, 8.224, 3.943], [8.282, 9.089, 6.273], [10.833, 3.146, 9.531], [0.007, 10.105, 5.919], [4.868, 5.262, 10.673], [0.978, 7.658, 5.58], [10.315, 0.769, 7.727], [1.827, 9.688, 4.111], [3.121, 10.25, 10.141], [1.088, 0.837, 10.231]], "Si": [[6.131, 7.424, 7.463], [6.621, 5.299, 5.428], [8.173, 9.966, 0.312], [5.128, 2.569, 2.319], [5.825, 0.487, 0.329], [3.513, 9.808, 0.612], [0.557, 6.271, 6.297], [9.437, 4.388, 5.866], [2.07, 0.071, 9.24], [7.008, 1.138, 8.705], [1.884, 7.455, 0.01], [4.348, 6.629, 9.716], [5.73, 7.501, 3.495], [2.399, 3.655, 2.181], [6.474, 7.411, 0.369], [3.291, 1.772, 6.848], [6.453, 4.716, 10.22], [7.741, 1.829, 3.746], [10.314, 8.724, 2.153], [10.414, 6.147, 0.667], [5.463, 3.556, 7.482], [1.523, 10.326, 2.62], [7.01, 9.082, 5.347], [10.912, 10.341, 7.501], [0.505, 9.024, 4.867]], "Zn": [[8.558, 3.223, 0.943], [10.317, 3.745, 2.969], [10.609, 4.897, 8.845], [4.388, 10.05, 4.771]]}}, "run_times": ["melt and quench on the learned potential PET-MAD-S 1.6 (with VASP's single points, to correct its pressure), 6 runs (98 to 103 atoms): 4,327 to 11,659 s each on 4 vCPUs (AMD EPYC, Intel Xeon).", "r²SCAN+rVV10 relaxation in VASP, 6 runs (98 to 103 atoms): 631 to 1,536 s each on 16 vCPUs (AMD EPYC, Intel Xeon).", "r²SCAN response to a field in VASP, 4 runs (98 to 103 atoms): 759 to 2,023 s each on 16 vCPUs (AMD EPYC, Intel Xeon).", "r²SCAN+rVV10 force constants in VASP, 4 runs (98 to 103 atoms): 1,017 to 1,983 s each on 16 vCPUs (AMD EPYC).", "r²SCAN+rVV10 elastic constants in VASP, 6 runs (98 to 103 atoms): 1,536 to 3,254 s each on 16 vCPUs (AMD EPYC, Intel Xeon).", "HSE06 levels in VASP, 4 runs (98 to 103 atoms): 147 to 299 s each on 16 vCPUs (AMD EPYC, Intel Xeon).", "r²SCAN optical spectrum in VASP, 4 runs (98 to 103 atoms): 464 to 904 s each on 16 vCPUs (AMD EPYC, Intel Xeon).", "r²SCAN response to a field in VASP (again, by damped steps, as the Born charges had missed their sum rule) (98 atoms): 2,272 s on 16 vCPUs (AMD EPYC)."]}